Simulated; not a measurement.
{"formula": "ZrSe2", "space_group": "P-3m1", "property": "the optical frequencies, with the atoms that move in each", "method": {"name": "lattice dynamics at Γ, starting from the crystal as relaxed in SCAN", "program": "VASP 6.6.1", "run_in": "SCAN", "as_run": ["VASP calculated the vibrations at Γ from displacements in SCAN, for the relaxed crystal."], "in_general": "The harmonic frequencies at the zone centre of the primitive cell are calculated in the ground state's own method and magnetic order, for a metal or an insulator. They leave out the longitudinal shift, anharmonicity and the rest of the zone, so they can't show that a crystal is stable. Against 15 or more crystals' measurements, r²SCAN's and HSE06's highest frequency was typically 2 or 3% off, more if soft. Our DFT code gives the force constants, or VASP the forces on displaced atoms, from which our own scripts take them. The scripts impose the crystal's symmetry and the acoustic sum rule, and find the modes."}, "notes": ["VASP calculated the vibrations at Γ from displacements in SCAN, for the relaxed crystal."], "structure": {"cell": {"a": 3.804, "c": 6.361}, "sites": [["Zr", "1a", 0, 0, 0], ["Se", "2d", "1/3", "2/3", 0.2458]], "relaxed_in": "SCAN", "starting_structure": "a calculated one from the Materials Project"}, "values": {"lowest_optical_vibration_at_Γ_in_cm⁻¹": 112, "highest_vibration_at_Γ_without_the_longitudinal_shift_in_cm⁻¹": 249}, "notes_on_the_results": {"notes": ["Optical vibrations at Γ in cm⁻¹, each with the element that has the largest share of its kinetic energy: 112 (×2, 63% Zr), 147 (×2, 100% Se), 191 (100% Se), 249 (63% Zr). In a polar crystal these are the transverse frequencies.", "Each element's frequency in cm⁻¹, if one of its atoms moved in every primitive cell, all in step, with the other atoms held, as a root mean square over sites and directions: Zr 136 and Se 136. That leaves out the forces between an atom and its own copies, the nearest 3.8 Å away, so an atom that moved alone could be far faster. The root mean square of all the frequencies at Γ, with the three acoustic ones as zero, is 136 cm⁻¹."]}, "run_times": {"this_calculation": ["VASP, SCAN forces in one displaced cell for Γ phonons, 4 runs (3 atoms, 320 k-points): 48 s to 1.7 min each on 16 vCPUs (AMD EPYC), summing to 5.7 min."]}}